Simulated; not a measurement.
{"formula": "PdCrO2", "space_group": "R-3m", "property": "relaxed structure and ground state", "method": {"name": "PBE+D3", "program": "dft", "in_general": "The crystal is relaxed with density functional theory in a plane-wave PAW code, using PBE+D3, with spin. That is PBE, a GGA functional, with the D3(BJ) correction for dispersion forces. DFT starts from a learned potential's guess (PET-MAD or PET-OMat) where that lies near the starting structure, and from the starting structure too where the guess goes far. A few collinear magnetic orders are tried wherever a moment survives, and the relaxation keeps the starting symmetry unless such an order lowers it. All this is at 0 K, for perfectly ordered crystals, without zero-point energy, spin–orbit coupling or a Hubbard U.", "caveats": ["The ground state's runs didn't search the filling of the open d or f shell, so a state of lower energy, perhaps with a gap, may have been missed."]}, "caution": "Some of these results are doubtful; see the notes after them.", "values": {"volume_Å3_per_atom": 11.04, "density_g_per_cm3": 7.16, "formation_energy_eV_per_atom": -1.364, "band_gap_eV": 0.0, "magnetic_order": "antiferromagnetic", "net_spin_moment_μB_per_formula_unit": 0.0, "largest_atomic_spin_moment_μB": 2.18}, "structure": {"cell": {"a": 2.891, "c": 18.309}, "sites": [["Pd", "3a", 0, 0, 0], ["Cr", "3b", 0, 0, 0.5], ["O", "6c", 0, 0, 0.11]], "relaxed_in": "PBE+D3", "starting_structure": "a calculated one from the Materials Project", "before_relaxation": {"space_group": "R-3m", "cell": {"a": 2.944, "c": 18.058}, "sites": [["Pd", "3a", 0, 0, 0], ["Cr", "3b", 0, 0, 0.5], ["O", "6c", 0, 0, 0.1113]]}}, "notes_on_the_results": {"notes": ["Relaxed PdCrO₂: space group R-3m, 4 atoms in the primitive cell, 11.04 Å³ per atom, 7.16 g/cm³", "Neighbours: Pd has 2 O at 2.01 Å (180° apart) and 6 Pd at 2.89 Å. Cr has 6 O at 1.96 Å [CrO₆ octahedron, angles 85 to 95°]. O has 3 Cr at 1.96 Å and 1 Pd at 2.01 Å. The shortest Cr–Cr distance is 2.89 Å and Pd–Cr 3.48 Å.", "Formation energy: −1.364 eV per atom, from fcc Pd (space group Fm-3m), antiferromagnetic bcc Cr (space group Im-3m) and O₂ molecules.", "Magnetism: antiferromagnetic, with no net moment. Spins are opposed in 2/3 of the Cr–Cr pairs at 2.89 Å. The spins form (110) layers 1.4 Å apart, two up and two down. The moments within atomic spheres, whose radii are about 0.4 of each atom's shortest bond and so grow with it, are Cr ±2.18 μB.", "This is the lowest state found from 11 collinear starts. On the structure relaxed from parallel spins, rougher runs with fewer k-points give the states these energies in meV per Cr, by the share of Cr–Cr pairs that are opposed: this order (2/3 at 2.94 Å, 1/3 at 5.09 Å and 1/3 at 6.26 Å), −62; 2/3 at 2.94 Å, 1/3 at 5.09 Å and 2/3 at 6.26 Å, −61; 2/3 at 2.94 Å, 2/3 at 5.09 Å and 1/3 at 6.26 Å, −47; 2/3 at 2.94 Å, 2/3 at 5.09 Å and 2/3 at 6.26 Å, −40; parallel, 0. With each relaxed and with the full k-points, this state lies 89 meV per Cr below parallel spins. The list leaves out further states, from −34 up.", "By our own fit to the orders' energies, the Cr–Cr pairs at 2.94 Å favour opposed spins, yet this order has 1/3 of them parallel. So a non-collinear order, which this search leaves out, is likely to be lower on the undistorted crystal, although this order's distortion can make up for that.", "This order strains the crystal by up to 0.7% and shifts atoms by up to 0.05 Å, which is averaged out in the structure above.", "Band gap (PBE+D3): none, so it is a metal. Its electrons could fill whole bands, but these overlap the next by at least 0.71 eV. The density of states at the Fermi level, averaged over about 0.1 eV, is 0.15 per eV per atom."]}, "run_times": {"this_calculation": ["PBE+D3 single point, 14 runs: from 3 s (4 atoms, 256 k-points, spin-polarised) to 12 s (16 atoms, 128 k-points, spin-polarised, light settings) on 4 vCPUs (AMD EPYC), summing to 86 s.", "PBE+D3 single point, 4 runs (spin-polarised): from 7 s (16 atoms, 400 k-points, light settings) to 38 s (16 atoms, 1,568 k-points) on 16 vCPUs (AMD EPYC), summing to 95 s.", "PBE+D3 relaxation (4 atoms, 1,024 k-points, spin-polarised, 6 steps): 8 s on 4 vCPUs (AMD EPYC).", "PBE+D3 relaxation, 5 runs (spin-polarised): from 9 s (8 atoms, 420 k-points, 5 steps) to 32 s (8 atoms, 3,136 k-points, 5 steps) on 16 vCPUs, summing to 92 s.", "PBE+D3 single point with band energies (16 atoms, 1,568 k-points, bands at 344 k-points, spin-polarised): 52 s on 16 vCPUs (AMD EPYC).", "s-dftd3, D3 dispersion energies at several volumes (4 atoms): 2 s on 4 vCPUs (Intel Xeon).", "Together these used 70 vCPU-minutes."]}}